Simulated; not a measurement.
{"formula": "LiSr3NbO6", "space_group": "R-3c", "property": "band gap", "method": {"name": "HSE06, without phonons or spin–orbit coupling, but for the values that name the coupling", "program": "dft"}, "notes": ["Coordinates of k are in the reciprocal axes of the conventional cell."], "values": {"band_gap_eV": 4.89, "gap_type": "direct", "valence_top_at": "zone-boundary point k = (0.5, 0.5, 0)", "conduction_bottom_at": "zone-boundary point k = (0.5, 0.5, 0)", "least_direct_gap_eV": 4.89, "band_gap_with_spin_orbit_eV": 4.88}, "structure": {"cell": {"a": 9.802, "c": 11.17}, "sites": [["Li", "6a", 0, 0, 0.25], ["Sr", "18e", 0.3534, 0, 0.25], ["Nb", "6b", 0, 0, 0], ["O", "36f", 0.0243, 0.1763, 0.3955]], "relaxed_in": "r²SCAN", "starting_structure": "a calculated one from the Materials Project"}, "ground_state": {"method": "r²SCAN", "program": "dft", "energy_above_hull_meV_per_atom": 0, "band_gap_eV": 3.85, "magnetic_order": "none"}, "notes_on_the_results": {"notes": ["The gap with spin–orbit coupling is HSE06's, less the 0.01 eV that the coupling takes from the gap in r²SCAN on this structure."], "on_the_method": {"known_error": "In our tests on 35 oxides of early transition metals to which it gave over 4 eV, HSE06's gap was always wider than the measured one, mostly an edge of absorption, by 1.0 eV on average."}}, "run_times": {"this_property": ["HSE06 single point with band energies (22 atoms, 3×3×3 k-mesh, bands at 3 k-points): 23 s on 16 vCPUs (AMD EPYC).", "r²SCAN+SOC single point with band energies (22 atoms, 32 k-points, with a search for the band edges over many further k-points): 14 s on 16 vCPUs (AMD EPYC).", "Together these used 9.9 vCPU-minutes.", "Of these, the runs added for a study of the band edges with spin–orbit coupling (methods run: r²SCAN+SOC) used 3.7 vCPU-minutes.", "A calculation may also rest on runs that weren't added for it."]}}